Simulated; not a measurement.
{"formula": "BaZnAl2", "space_group": "R-3m", "property": "Bader charges", "method": {"name": "r²SCAN, with Bader's analysis of the density", "program": "our DFT code", "known_error": "In our tests on over 100 crystals, our DFT code's and VASP's mean charges of an element differed by 0.01 e in the median, and by about 0.3 e at most, in perchlorates, where our DFT code's match a calculation with all the electrons."}, "notes": ["A Bader charge is not an oxidation state: in a salt it's usually smaller, and in an alloy it also counts how the atoms share the space.", "Our own script averages the atoms' charges, and gives any maximum of the density on a bond between two like atoms of a non-metal or metalloid to those atoms.", "Electrons between the atoms, as in an electride, count as an atom's unless the density has a maximum there."], "values": {"mean_charges_e": {"Ba": 1.13, "Zn": -1.47, "Al": 0.17}, "mean_basin_volumes_Å3": {"Ba": 31.4, "Zn": 27.7, "Al": 22.8}}, "structure": {"cell": {"a": 4.354, "c": 19.134}, "sites": [["Ba", "3a", 0, 0, 0], ["Zn", "3b", 0, 0, 0.5], ["Al", "6c", 0, 0, 0.2034]], "relaxed_in": "r²SCAN", "starting_structure": "a calculated one from the Alexandria database"}, "ground_state": {"method": "r²SCAN", "program": "our DFT code", "energy_above_hull_meV_per_atom": 85, "magnetic_order": "none"}, "run_times": {"this_property": ["Our DFT code, r²SCAN single point with Bader charges (4 atoms, 2,048 k-points): 15 s on 4 vCPUs (AMD EPYC)."]}}